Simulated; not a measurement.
{"formula": "NaCoScCl6", "space_group": "P-31c", "property": "relaxed structure and formation energy", "method": {"name": "r²SCAN+U (U = 2.3 eV on Co)", "program": "dft", "known_error": "On oxides and halides with a U in our tests, it missed measured formation enthalpies by 0.03 eV per atom and volumes by 1% on average. Its competing phases and elements may have used any of our builds. Put on one zero, their energies agreed within 0.13 meV per atom in nine of ten, but about one magnetic run in fifty ended in another state."}, "notes": ["A learned potential took the relaxation's first steps, and DFT finished it. No distortion of lower symmetry was looked for, except any that an order of spins or orbitals brings, so the crystal may be unstable against one.", "The hull is built from a list of measured and predicted phases of these elements, in the same method. Most of those were relaxed by a learned potential and then loosely by DFT, which in a few left the potential's cell as it was.", "The energies of the metals with a U, and of O₂, F₂ and Cl₂, each have a shift that is fitted to measured formation enthalpies.", "The formation energy is relative to bcc Na, Co's fitted energy, hcp Sc (ferromagnetic in r²SCAN, unlike the real metal; the moments lower that metal by about 40 meV per Sc atom) and Cl₂'s fitted energy.", "Our list of phases has no other structure of this formula, so none was compared.", "In our tests on five chlorides and bromides, the gap in r²SCAN with a U was up to 1.5 eV too narrow.", "r²SCAN+U can choose the wrong magnetic order, or give one to a crystal that really has none."], "caution": "Some of these results are doubtful; see the notes after them.", "structure": {"cell": {"a": 6.366, "c": 12.25}, "sites": [["Na", "2b", 0, 0, 0], ["Co", "2c", "1/3", "2/3", 0.25], ["Sc", "2d", "2/3", "1/3", 0.25], ["Cl", "12i", 0.0038, 0.3593, 0.1364]], "relaxed_in": "r²SCAN+U (U = 2.3 eV on Co)", "before_relaxation": {"source": "a calculated one from the Alexandria database", "space_group": "P-31c", "cell": {"a": 6.388, "c": 12.536}, "sites": [["Na", "2b", 0, 0, 0], ["Co", "2c", "1/3", "2/3", 0.25], ["Sc", "2d", "2/3", "1/3", 0.25], ["Cl", "12i", 0.0061, 0.3626, 0.1388]]}}, "values": {"formation_energy_eV_per_atom": -1.9, "energy_above_hull_meV_per_atom": 3, "band_gap_eV": 3.42, "gap_is_direct": true, "least_direct_gap_eV": 3.42, "density_g_per_cm3": 2.62, "volume_Å3_per_atom": 23.89, "magnetic_order": "ferromagnetic", "kind_of_order_is_decided_in_this_method": false, "net_moment_μB_per_formula_unit": 3.0, "dimensions_of_bonding": 3, "is_polar": false, "nearest_neighbours_Å": {"Co–Cl": 2.46, "Sc–Cl": 2.49, "Na–Cl": 2.82}, "neighbours": {"Na": "6 Cl at 2.82 Å [NaCl₆ octahedron]", "Co": "6 Cl at 2.46 Å [CoCl₆ octahedron, angles 85 to 93°]", "Sc": "6 Cl at 2.49 Å [ScCl₆ octahedron, angles 84 to 93°]", "Cl": "1 Co at 2.46 Å, 1 Sc at 2.49 Å (Co–Cl–Sc 96°) and 1 Na at 2.82 Å"}, "shortest_distances_of_other_pairs_Å": {"Co–Sc": 3.68}, "lowest_mixture_of_other_formulas": [{"formula": "NaScCl4", "space_group": "Pbcn", "share_of_atoms": 0.667, "formation_energy_eV_per_atom": -2.318, "structure_is_from": "the Materials Project"}, {"formula": "CoCl2", "space_group": "R-3m", "share_of_atoms": 0.333, "formation_energy_eV_per_atom": -1.074, "structure_is_from": "the Materials Project"}], "energy_above_that_mixture_meV_per_atom": 3}, "notes_on_the_results": {"notes": ["The lowest orders that were compared lie within 1 meV per magnetic atom of each other, so in this method the crystal would order only below about 10 K, if at all, unless other pairs of spins couple more strongly.", "Through its 6 Cl, Na shares corners with 6 Co and 6 Sc. Through its 6 Cl, Co shares edges with 3 Sc, and corners with 6 Na. Through its 6 Cl, Sc shares edges with 3 Co, and corners with 6 Na.", "The magnetic order is undecided, since the lowest states are too close to rank with confidence.", "Occupations of the d shells' natural orbitals, out of 1 for each spin, with U = 2.3 eV on Co: Co, majority 1.00 × 5 and minority 0.99 × 2, 0.13 × 2, 0.03.", "The electrons with a U may settle in several states, and this is the lowest that a search found in this cell.", "The band gap is direct, at a point near k = (0.35, 0.29, 0). Both edges of the gap belong to the minority spin. The valence bands are as high at M, to within 0.01 eV. Here k is in the reciprocal axes of the conventional cell."]}, "run_times": {"relaxation_and_ground_state": ["The learned potential PET-OMat, first guess at the structure, which DFT may not use (18 atoms): 8 s on 4 vCPUs (AMD EPYC).", "r²SCAN+U single point, 7 runs (18 atoms, spin-polarised): from 12 s (18 k-points, light settings) to 23 s (32 k-points, light settings) on 4 vCPUs (Intel Xeon), summing to 2.0 min.", "r²SCAN+U single point, 6 runs (spin-polarised): from 18 s to 36 s (both of those: 36 atoms, 16 k-points, light settings) on 16 vCPUs (Intel Xeon), summing to 2.7 min.", "r²SCAN+U search for the lowest filling of the orbitals, 2 runs (18 atoms, 12 k-points, spin-polarised, light settings): 18 s to 2.5 min each on 4 vCPUs (Intel Xeon).", "r²SCAN+U relaxation (18 atoms, 32 k-points, spin-polarised, 6 steps): 17 s on 16 vCPUs (Intel Xeon).", "r²SCAN+U single point (18 atoms, 32 k-points, light settings): 22 s on 4 vCPUs (Intel Xeon).", "r²SCAN+U single point with band energies, 2 runs (18 atoms, 108 k-points, spin-polarised): 17 s (bands at 31 k-points) and 21 s (bands at 24 k-points) on 16 vCPUs.", "Together these used 80 vCPU-minutes."]}}